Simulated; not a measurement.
{"formula": "CaCr6S8", "space_group": "R-3", "property": "band gap", "method": {"name": "HSE06, without phonons or spin–orbit coupling", "program": "dft", "known_error": "In our tests on 44 magnetic insulators of 3d metals, HSE06 missed the measured gap, mostly an edge of absorption, by 0.7 eV on average, and was usually too wide."}, "notes": ["Whether the gap is direct is judged in the zone of the magnetic cell, which is twice as large as the crystal's primitive cell and folds its bands.", "HSE06 can open a false gap in a magnetic chalcogenide, pnictide or intermetallic compound of V, Cr, Fe, Co or Ni that is really a metal, or make a real gap far too wide: in one of our tests three times the measured one.", "The remaining notes are on the crystal's structure and ground state.", "r²SCAN can give a metal moments that are too large, or that the real one lacks, and can choose the wrong order.", "r²SCAN's large moments on Cr made several metals' volumes over 5% too large in our tests.", "r²SCAN puts the magnetic metals Cr, Fe and Co too low in energy beside many of their compounds, so this crystal's energy above the hull may be too high."], "caution": "The crystal's structure or ground state is in some doubt; see the notes after the results.", "values": {"band_gap_eV": 0.67, "gap_type": "indirect", "least_direct_gap_eV": 0.7}, "structure": {"cell": {"a": 9.244, "c": 11.136}, "sites": [["Ca", "3a", 0, 0, 0], ["Cr", "18f", 0.0195, 0.1922, 0.3927], ["S", "6c", 0, 0, 0.2485], ["S", "18f", 0.0184, 0.3895, 0.2517]], "relaxed_in": "r²SCAN", "starting_structure": "a guess, made by putting other elements into another crystal's structure, and relaxing or resizing it with learned potentials"}, "ground_state": {"method": "r²SCAN", "program": "dft", "energy_above_hull_meV_per_atom": 58, "band_gap_eV": 0.0, "magnetic_order": "antiferromagnetic"}, "notes_on_the_results": {"notes": ["The structure was relaxed as a metal's, since r²SCAN leaves it no gap.", "The remaining notes are on the crystal's structure and ground state.", "In its magnetic order, a distortion strains the crystal by up to 1.1% and shifts atoms by up to 0.06 Å, which is averaged out in the structure that is given.", "The ground state's bands, in r²SCAN, touch or overlap only slightly, and that functional can close a real gap."]}, "run_times": {"this_property": ["HSE06 single point with band energies, 3 runs (30 atoms, 3×3×3 k-mesh, spin-polarised): from 1.8 min (bands at 7 k-points) to 2.1 min (bands at 8 k-points) on 32 vCPUs (AMD EPYC), summing to 5.8 min.", "PBEsol+U single point, 2 runs (30 atoms, 8 k-points, spin-polarised): 23 to 26 s each on 4 vCPUs (AMD EPYC).", "PBEsol+U search for the lowest filling of the orbitals (30 atoms, 8 k-points, spin-polarised, light settings): 8.8 min on 4 vCPUs (AMD EPYC).", "Together these used 3.8 vCPU-hours."]}}